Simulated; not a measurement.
{"formula": "MnPt6Ag", "space_group": "P4/mmm", "property": "orbital make-up of the electronic states", "method": {"name": "r²SCAN, with Löwdin's projections of the states", "program": "our DFT code", "known_error": "In our tests on 61 crystals, our DFT code and VASP agreed within 0.05 eV on a centre and 1 point on a share nine times in ten, but another choice of orbitals often changes a share by 10 to 60% of itself, and typically moves a centre by 0.1 eV, or by 0.3 for an early metal's d and 0.7 for a metal's p."}, "notes": ["Our DFT code projects the states on free atoms' orbitals, made orthogonal by Löwdin's method, and our own script averages over energy, so counts and shares are approximate.", "A shell's centre is the mean energy of the middle 80% of its filled states, over all its element's atoms, and its marks are the means around their 10% and 90% points. Its count includes its share of the bonds, so a formally empty shell has one too.", "Energies are from the Fermi level, and states are counted down to −12 eV. A shell may have gaps between its marks, so its centre is a mean and needn't be a level. Weight in a distant band can pull a mark far out, and the centre too.", "Densities of states are of both spins, and are converged to about 5%, except beside narrow peaks and in dips. Those at the Fermi level are averaged over about 0.1 eV, so beside a steep edge they take in its tail.", "The rest of the states lies in shells that aren't named, such as most elements' outer s, or in no orbital, as between the atoms. Most metals' empty p shells aren't projected on, so their neighbours' counts and shares take in part of that weight.", "These states are calculated without spin–orbit coupling, which would split Pt 5d.", "The remaining notes are on the crystal's structure and ground state.", "r²SCAN can give a metal moments that are too large, or that the real one lacks, and can choose the wrong order."], "values": {"filled_shells": {"Mn 3d": {"electrons_per_atom": 5.5, "centre_eV": -2.93, "lower_mark_eV": -5.3, "upper_mark_eV": -1.0}, "Pt 5d": {"electrons_per_atom": 9.0, "centre_eV": -3.27, "lower_mark_eV": -5.9, "upper_mark_eV": -0.9}, "Ag 4d": {"electrons_per_atom": 9.8, "centre_eV": -4.52, "lower_mark_eV": -6.2, "upper_mark_eV": -1.9}}, "states_at_the_fermi_level_per_eV_per_atom": 0.81, "mean_states_per_eV_per_atom_in_ranges_from_the_fermi_level": {"−1.5 to 0 eV": 1.19, "−0.3 to 0 eV": 0.72, "0 to 0.3 eV": 0.81, "0 to 1.5 eV": 0.42}, "shares_at_the_fermi_level_percent": {"Pt 5d": 82, "Mn 3d": 3, "Ag 4d": 2, "the rest": 13}, "states_at_the_fermi_level_per_eV_per_atom_of_its_element": {"Mn 3d": 0.21, "Pt 5d": 0.88, "Ag 4d": 0.11}}, "structure": {"cell": {"a": 3.937, "c": 7.891}, "sites": [["Mn", "1a", 0, 0, 0], ["Pt", "1c", 0.5, 0.5, 0], ["Pt", "1d", 0.5, 0.5, 0.5], ["Pt", "4i", 0, 0.5, 0.2431], ["Ag", "1b", 0, 0, 0.5]], "relaxed_in": "r²SCAN", "starting_structure": "a calculated one from the Alexandria database"}, "ground_state": {"method": "r²SCAN", "program": "our DFT code", "energy_above_hull_meV_per_atom": 27, "magnetic_order": "antiferromagnetic"}, "notes_on_the_results": {"notes": ["Within 1.5 eV of the Fermi level the density of states, per eV and atom and averaged over about 0.1 eV, is highest (1.72) at −0.90 eV. Within 1.5 eV of the Fermi level it is lowest (0.12) at +1.45 eV."]}, "run_times": {"this_property": ["Our DFT code, r²SCAN single point with density of states (16 atoms, 243 k-points, 1,445-point k-mesh for the density of states, spin-polarised): 49 s on 16 vCPUs (AMD EPYC)."]}}